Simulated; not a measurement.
{"formula": "Ca2AuBi", "space_group": "P4/mmm", "property": "electric field gradients and quadrupole couplings", "method": {"name": "r²SCAN+rVV10", "program": "dft", "known_error": "These runs use's own PAW data, which differ from the ground state's."}, "notes": ["Spin–orbit coupling is left out, which can move the gradients at and beside Au and Bi. In our tests it moved some heavy elements' by next to nothing, and Bi's in Bi₂Se₃ by over half."], "caution": "Some of these results are doubtful; see the notes after them.", "values": {"sites": {"Ca": {"Vzz_1e21_V_per_m2": -0.54, "asymmetry": 0.71, "isotope": "43Ca", "quadrupole_coupling_size_MHz": 0.534, "highest_NQR_line_MHz": 0.108}, "Au": {"Vzz_1e21_V_per_m2": -12.3, "asymmetry": 0.0, "isotope": "197Au", "quadrupole_coupling_size_MHz": 163, "highest_NQR_line_MHz": 81.3}, "Bi": {"Vzz_1e21_V_per_m2": 16.9, "asymmetry": 0.0, "Vzz_axis": "along c", "isotope": "209Bi", "quadrupole_coupling_size_MHz": 172, "highest_NQR_line_MHz": 28.7}}}, "structure": {"cell": {"a": 5.3, "c": 3.791}, "sites": [["Ca", "2e", 0, 0.5, 0.5], ["Au", "1a", 0, 0, 0], ["Bi", "1c", 0.5, 0.5, 0]], "relaxed_in": "r²SCAN+rVV10", "starting_structure": "a calculated one from the Open Quantum Materials Database"}, "ground_state": {"method": "r²SCAN+rVV10", "program": "dft", "energy_above_hull_meV_per_atom": 113, "magnetic_order": "none"}, "notes_on_the_results": {"notes": ["The gradients are for atoms at rest. Vzz is the tensor's principal value of largest size. A coupling is the size of eQVzz/h, for the isotope's tabulated quadrupole moment Q (Stone, IAEA, INDC(NDS)-0833, 2021, and for Bi arXiv:2503.19488).", "At Bi, a coarser mesh of k-points changes the gradient by 8%.", "By Löwdin's projections in the DFT code, Bi's p orbital along the axis of Vzz holds 1.23 electrons, and the two across it 1.38 each on average. These counts move charge from anions to cations, so they compare only between sites with like neighbours, and to about 0.03 electron. In our tests an imbalance of under 0.2 electron followed the gradient poorly.", "The gradient at Au is less sure than the known error says. Those of linear gold(I) were 11 to 38% too small, and those of square-planar gold(III) up to 1.9 mm/s off, most of all where the measured one is near zero.", "At Ca and Au, a coarser mesh of k-points may change the gradient by up to a quarter, or by 0.04 × 10²¹ V/m² where it is small.", "The remaining notes are on the crystal's structure and ground state.", "Another structure of this formula, one from our own calculations in space group P2_1/m, lies 102 meV per atom below the crystal."]}, "run_times": {"this_property": ["r²SCAN+rVV10 single point with electric field gradients (4 atoms, 9,450 k-points): 1.9 min on 4 vCPUs (Intel Xeon).", "r²SCAN+rVV10 single point with electric field gradients on a coarser k-mesh as a check (4 atoms, 3,630 k-points): 61 s on 4 vCPUs (Intel Xeon).", "r²SCAN+rVV10 single point (4 atoms, 1,944 k-points): 29 s on 4 vCPUs (Intel Xeon).", "Together these used 14 vCPU-minutes."]}}